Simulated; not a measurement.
{"formula": "Ba2CuO3", "space_group": "Immm", "property": "surface energy and band edges", "of": {"face": "(0 0 1)", "termination": "BaO, with CuO at 1.91 Å beneath it as cut"}, "method": {"name": "r²SCAN on a slab", "program": "dft", "known_error": "Magnets with a gap are untested, and on ten faces of other crystals ionisation energies were on average 0.8 eV too low in r²SCAN and 0.4 eV off in HSE06, and up to 1.7 and 1.1 too low."}, "notes": ["The slab was started in the crystal's magnetic order, and no other was tried at the face.", "The moments are sizes, for each element's outermost atoms, however deep those lie. Each is within a sphere whose radius is about 0.4 of its atom's shortest bond, so a change in that bond at the face changes the value by that alone.", "The cut breaks 12.8 Ba–O (2.72 Å) bonds per nm², for the two new faces together.", "The slab's atoms weren't shaken in DFT, so any distortion that orders the orbitals at the face may have been missed. In our tests with a U on six faces whose ions have a choice of orbitals, shaking lowered two surface energies, by 12 and 23%.", "The slab is bare and stoichiometric. A learned potential (PET-OMat) chose its cut and starting positions, from which r²SCAN relaxed it, with its middle held. A reconstruction may have been missed.", "The remaining notes are on the crystal's structure and ground state.", "r²SCAN can choose the wrong magnetic order, or give one to a crystal that really has none."], "caution": "The crystal's structure or ground state is in some doubt; see the notes after the results.", "structure": {"cell": {"a": 3.802, "b": 4.105, "c": 13.09}, "sites": [["Ba", "4i", 0, 0, 0.3544], ["Cu", "2a", 0, 0, 0], ["O", "2d", 0.5, 0, 0.5], ["O", "4i", 0, 0, 0.1469]], "relaxed_in": "r²SCAN", "starting_structure": "a calculated one from the Materials Project", "slab": {"atoms": 36, "thickness_A": 19.6, "surface_cell": {"a": 5.6, "b": 5.6, "gamma": 94.4}}}, "values": {"surface_energy_J_per_m2": 0.46, "ionisation_energy_eV": 2.04, "electron_affinity_eV": 1.1, "gap_at_face_eV": 0.94, "tensile_surface_stress_averaged_over_directions_N_per_m": 1.9, "outer_atoms_move_out_from_slab_middle_A": {"Ba": 0.01, "O": -0.03}, "moment_within_spheres_of_topmost_atoms_μB": {"Cu": 0.41}, "their_moment_within_spheres_in_the_crystal_μB": {"Cu": 0.41}}, "ground_state": {"method": "r²SCAN", "program": "dft", "energy_above_hull_meV_per_atom": 0, "magnetic_order": "antiferromagnetic"}, "notes_on_the_results": {"notes": ["A calculation of the band edges in HSE06 failed, since the slab's spins changed in one of its runs.", "The remaining notes are on the crystal's structure and ground state.", "Without a U, the gap in r²SCAN of a compound with moments on an open d shell can be several times too narrow."]}, "run_times": {"this_property": ["The learned potential PET-OMat, first guess at the structure, which DFT may not use (12 atoms): 9 s on 4 vCPUs (AMD EPYC).", "The learned potential PET-OMat, screening and relaxations of candidate slabs, 3 runs (at most 96 atoms): from 44 s (1 face) to 3.1 min (12 faces) on 16 vCPUs (AMD EPYC), summing to 4.6 min.", "r²SCAN relaxation in a fixed cell, 8 runs (spin-polarised, cell with vacuum): from 91 s (24 atoms, 9 k-points, 3 steps) to 1.9 h (72 atoms, 24 k-points, 6 steps) on 16 vCPUs, summing to 4.0 h.", "r²SCAN single point, 10 runs: from 11 s (24 atoms, 84 k-points) to 4.7 min (24 atoms, 576 k-points, spin-polarised) on 16 vCPUs, summing to 13 min.", "r²SCAN single point, 3 runs (spin-polarised): from 37 s (12 atoms, 4×4×4 k-mesh) to 67 s (24 atoms, 9 k-points, cell with vacuum) on 4 vCPUs (AMD EPYC), summing to 2.4 min.", "r²SCAN single point (72 atoms, 48 k-points, spin-polarised, cell with vacuum): 25 min on 32 vCPUs (AMD EPYC).", "r²SCAN single point with band energies, 2 runs (spin-polarised, cell with vacuum): 2.8 min (36 atoms, 16 k-points, bands at 38 k-points) and 7.3 min (60 atoms, 9 k-points, bands at 20 k-points) on 16 vCPUs (Intel Xeon).", "r²SCAN single point with band energies (12 atoms, 36 k-points, bands at 1 k-point, spin-polarised): 35 s on 4 vCPUs (AMD EPYC).", "r²SCAN single point with band energies (72 atoms, 48 k-points, bands at 17 k-points, spin-polarised, cell with vacuum): 30 min on 32 vCPUs (AMD EPYC).", "HSE06 single point with band energies (12 atoms, 36 k-points, bands at 6 k-points, spin-polarised): 3.6 min on 16 vCPUs (AMD EPYC).", "HSE06 single point, 3 runs (cell with vacuum): from 15 min (24 atoms, 9 k-points, spin-polarised) to 23 min (48 atoms, 6 k-points) on 16 vCPUs, summing to 54 min.", "Together these used 115 vCPU-hours.", "These runs were for 3 cuts of its faces together."]}}